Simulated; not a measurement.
{"formula": "Rb4IrO4", "space_group": "C2/m", "property": "relaxed structure and formation energy", "method": {"name": "r²SCAN", "program": "our DFT code", "known_error": "On oxides and halides in our tests, it missed measured formation enthalpies by 0.07 eV per atom and volumes by 1% on average. Its competing phases and elements may have used any of our builds. Put on one zero, their energies agreed within 0.13 meV per atom in nine of ten, but about one magnetic run in fifty ended in another state."}, "notes": ["A learned potential took the relaxation's first steps, and DFT finished it. No distortion of lower symmetry was looked for, except any that an order of spins or orbitals brings, so the crystal may be unstable against one.", "The values with spin–orbit coupling rest on a further run, with no atom moved and the spins started along c. All the others leave it out.", "The hull is built from a list of measured and predicted phases of these elements, in the same method. Most of those were relaxed by a learned potential and then loosely by DFT, which in a few left the potential's cell as it was.", "In our tests the cohesive energies of 22 transition metals missed by 0.4 eV per atom on average, and a compound carries its elements' errors in proportion.", "A label such as Rb1 counts that element's sites, in the structure's order.", "The formation energy is relative to bcc Rb, fcc Ir and O₂ molecules.", "Its gap is called direct or indirect in the zone of the magnetic cell, which is twice as large as the crystal's primitive cell and folds its bands.", "The magnetic orders were compared without spin–orbit coupling, which is strong on Ir, and can change which is lowest.", "r²SCAN can choose the wrong magnetic order, or give one to a crystal that really has none."], "caution": "Some of these results are doubtful; see the notes after them.", "values": {"formation_energy_eV_per_atom": -1.343, "energy_above_hull_meV_per_atom": 0, "cohesive_energy_eV_per_atom": 3.73, "band_gap_eV": 1.01, "gap_is_direct": false, "least_direct_gap_eV": 1.09, "density_g_per_cm3": 5.15, "volume_Å3_per_atom": 21.44, "magnetic_order": "antiferromagnetic", "kind_of_order_is_decided_in_this_method": true, "net_moment_μB_per_formula_unit": 0.0, "formation_energy_with_spin_orbit_eV_per_atom": -1.347, "band_gap_with_spin_orbit_eV": 0.92, "dimensions_of_bonding": 3, "is_polar": false, "nearest_neighbours_Å": {"Ir–O": 1.92, "Rb–O": 2.79}, "neighbours": {"Rb1": "4 O (2 at 2.79 and 2 at 2.80 Å) [RbO₄, all to one side, with angles of 58, 86, 96 and 140°]", "Rb2": "6 O (2 at 2.87, 2 at 2.91 and 2 at 3.05 Å)", "Ir": "4 O at 1.92 Å [IrO₄ square]", "O": "1 Ir at 1.92 Å and 5 Rb at 2.79 to 3.05 Å"}, "shortest_distances_of_other_pairs_Å": {"Rb–Rb": 3.38, "Rb–Ir": 3.52}, "lowest_mixture_of_other_formulas": [{"formula": "Rb3IrO4", "space_group": "I4/mmm", "share_of_atoms": 0.667, "formation_energy_eV_per_atom": -1.363, "structure_is_from": "Alexandria"}, {"formula": "Rb2O", "space_group": "Fm-3m", "share_of_atoms": 0.167, "formation_energy_eV_per_atom": -1.059, "structure_is_from": "the Materials Project"}, {"formula": "Rb3IrO2", "space_group": "Pnma", "share_of_atoms": 0.167, "formation_energy_eV_per_atom": -1.038, "structure_is_by_analogy": true}], "energy_above_that_mixture_meV_per_atom": -85}, "structure": {"cell": {"a": 9.687, "b": 6.519, "c": 6.38, "beta": 106.66}, "sites": [["Rb", "4i", 0.1904, 0, 0.5906], ["Rb", "4i", 0.3792, 0, 0.1456], ["Ir", "2a", 0, 0, 0], ["O", "8j", 0.1072, 0.2074, 0.1919]], "relaxed_in": "r²SCAN", "before_relaxation": {"source": "a calculated one, made by putting other elements into a structure from the Materials Project or the Crystallography Open Database and relaxing it with the learned potential PET-OMat", "space_group": "C2/m", "cell": {"a": 9.911, "b": 6.597, "c": 6.469, "beta": 107.17}, "sites": [["Rb", "4i", 0.1898, 0, 0.5872], ["Rb", "4i", 0.3784, 0, 0.1437], ["Ir", "2a", 0, 0, 0], ["O", "8j", 0.1067, 0.2076, 0.1923]]}}, "notes_on_the_results": {"notes": ["An estimate puts this formula's other structure higher. It rests on a stored DFT result in ABINIT's r²SCAN, shifted by a fit to the scale of our DFT code's r²SCAN. Only the shift depends on a structure that a learned potential relaxed. The nearest is in space group I4/m, and is estimated to lie about 5 meV per atom higher.", "The relaxed crystal is itself among the listed phases, one built by analogy with a form of Cs₄IrO₄.", "Without a U, the gap in r²SCAN of a compound with moments on an open d shell can be several times too narrow."]}, "run_times": {"relaxation_and_ground_state": ["The learned potential PET-MAD, first guess at the structure, which DFT may not use (9 atoms): 12 s on 4 vCPUs (Intel Xeon).", "Our DFT code, r²SCAN single point, 15 runs: from 5 s (9 atoms, 48 k-points, spin-polarised) to 2.1 min (18 atoms, 120 k-points, spin-polarised) on 4 vCPUs, summing to 5.9 min.", "Our DFT code, r²SCAN relaxation (9 atoms, 100 k-points, spin-polarised, 6 steps): 74 s on 4 vCPUs (AMD EPYC 7R43).", "Our DFT code, r²SCAN single point with band energies (18 atoms, 120 k-points, bands at 110 k-points, spin-polarised): 4 s on one H100 GPU.", "Our DFT code, r²SCAN single point with band energies (18 atoms, 120 k-points, bands at 74 k-points, spin-polarised): 57 s on 16 vCPUs (AMD EPYC).", "Our DFT code, r²SCAN single point with band energies (18 atoms, 18 k-points, bands at 11 k-points, spin-polarised): 16 s on 4 vCPUs (Intel Xeon 6975P-C).", "Our DFT code, r²SCAN+SOC single point with band energies (18 atoms, 18 k-points, bands at 11 k-points): 7 s on one H100 GPU.", "Together these used 46 vCPU-minutes and 11 s of an H100."]}}